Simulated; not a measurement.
{"formula": "Fe4SnP12", "space_group": "Im-3", "property": "Bader charges", "method": {"name": "r²SCAN, with Bader's analysis of the density", "program": "our DFT code", "known_error": "In our tests on over 100 crystals, our DFT code's and VASP's mean charges of an element differed by 0.01 e in the median, and by about 0.3 e at most, in perchlorates, where our DFT code's match a calculation with all the electrons."}, "notes": ["A Bader charge is not an oxidation state: in a salt it's usually smaller, and in an alloy it also counts how the atoms share the space.", "Our own script averages the atoms' charges, and gives any maximum of the density on a bond between two like atoms of a non-metal or metalloid to those atoms.", "Electrons between the atoms, as in an electride, count as an atom's unless the density has a maximum there.", "The values leave out spin–orbit coupling.", "The remaining notes are on the crystal's structure and ground state.", "r²SCAN puts the magnetic metals Cr, Fe and Co too low in energy beside many of their compounds, so one that has been made can seem unstable, most of all where that element is among its competing phases. r²SCAN puts grey tin, the reference for Sn, about 0.1 eV per atom too far below white tin, the metal (against the real difference in Mehl et al., arXiv:2010.07168). So a metal's formation energy can be about 0.1 eV too high for each Sn atom, as our fit to measured intermetallics also finds, with a wide scatter. That changes its energy above the hull only where elemental Sn is a competing phase.", "r²SCAN can give a metal moments that are too large, or that the real one lacks, and can choose the wrong order."], "caution": "The crystal's structure or ground state is in some doubt; see the notes after the results.", "values": {"mean_charges_e": {"Fe": 0.4, "Sn": 1.0, "P": -0.22}, "mean_basin_volumes_Å3": {"Fe": 10.1, "Sn": 17.5, "P": 15.2}}, "structure": {"cell": {"a": 7.826}, "sites": [["Fe", "8c", 0.25, 0.25, 0.25], ["Sn", "2a", 0, 0, 0], ["P", "24g", 0, 0.147, 0.3538]], "relaxed_in": "r²SCAN", "starting_structure": "a calculated one from the Alexandria database"}, "ground_state": {"method": "r²SCAN", "program": "our DFT code", "energy_above_hull_meV_per_atom": 124, "magnetic_order": "antiferromagnetic"}, "notes_on_the_results": {"notes": ["The remaining notes are on the crystal's structure and ground state.", "The ground state's bands, in r²SCAN, touch or overlap only slightly, and that functional can close a real gap."]}, "run_times": {"this_property": ["Our DFT code, r²SCAN single point with Bader charges (34 atoms, 256 k-points, spin-polarised): 60 s on 16 vCPUs (Intel Xeon)."]}}